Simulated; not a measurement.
{"formula": "K3Tl(SeO4)2", "space_group": "P-3m1", "property": "orbital make-up of the electronic states", "method": {"name": "r²SCAN, with Löwdin's projections of the states", "program": "our DFT code", "known_error": "In our tests on 61 crystals, our DFT code and VASP agreed within 0.05 eV on a centre and 1 point on a share nine times in ten, but another choice of orbitals often changes a share by 10 to 60% of itself, and typically moves a centre by 0.1 eV, or by 0.3 for an early metal's d and 0.7 for a metal's p."}, "notes": ["Our DFT code projects the states on free atoms' orbitals, made orthogonal by Löwdin's method, and our own script averages over energy, so counts and shares are approximate.", "A shell's centre is the mean energy of the middle 80% of its filled states, over all its element's atoms, and its marks are the means around their 10% and 90% points. Its count includes its share of the bonds, so a formally empty shell has one too.", "What a shell has below the lowest energy that is counted, as in the 2s bands of N, O and F, is left out, so its count can be short.", "Energies are from the valence-band top, and states are counted down to −12 eV, or −17 for K 3p and Tl 6s. A shell may have gaps between its marks, so its centre is a mean and needn't be a level. Weight in a distant band can pull a mark far out, and the centre too.", "The shares of the highest filled and the lowest empty state are means over any states that are degenerate with them. Those within 0.3 eV can differ, since a flatter band nearby can outweigh that state.", "These states are calculated without spin–orbit coupling, which would split Se 4p and Tl 6p.", "The remaining notes are on the crystal's structure and ground state.", "The gap in r²SCAN is typically 20 to 30% too narrow, by our tests.", "With spin–orbit coupling a gap in r²SCAN is usually too narrow, so it needn't be nearer the real one than the gap without."], "caution": "Some of these results are doubtful; see the notes after them.", "values": {"filled_shells": {"K 3p": {"electrons_per_atom": 6.0, "centre_eV": -11.76, "lower_mark_eV": -12.0, "upper_mark_eV": -11.3}, "Tl 6s": {"electrons_per_atom": 1.8, "centre_eV": -2.21, "lower_mark_eV": -6.1, "upper_mark_eV": -0.1}, "Tl 6p": {"electrons_per_atom": 0.5, "centre_eV": -3.84, "lower_mark_eV": -8.8, "upper_mark_eV": -1.2}, "Se 4p": {"electrons_per_atom": 1.4, "centre_eV": -5.31, "lower_mark_eV": -5.9, "upper_mark_eV": -3.8}, "O 2p": {"electrons_per_atom": 4.9, "centre_eV": -2.22, "lower_mark_eV": -5.8, "upper_mark_eV": -0.7}}, "shares_within_0.3_eV_of_the_valence_band_top_percent": {"O 2p": 64, "Tl 6s": 30, "Se 4p": 1, "the rest": 4}, "shares_within_0.3_eV_of_the_conduction_band_bottom_percent": {"O 2p": 26, "Tl 6p": 26, "the rest": 47}, "shares_of_the_highest_filled_state_percent": {"O 2p": 64, "Tl 6s": 31, "Se 4p": 1, "the rest": 4}, "shares_of_the_lowest_empty_state_percent": {"Tl 6p": 27, "O 2p": 24, "the rest": 49}}, "structure": {"cell": {"a": 6.019, "c": 8.155}, "sites": [["K", "1a", 0, 0, 0], ["K", "2d", "1/3", "2/3", 0.3108], ["Tl", "1b", 0, 0, 0.5], ["Se", "2d", "1/3", "2/3", 0.803], ["O", "2d", "1/3", "2/3", 0.0029], ["O", "6i", 0.1848, 0.8152, 0.7306]], "relaxed_in": "r²SCAN", "starting_structure": "a calculated one, made by putting other elements into a structure from the Materials Project or the Crystallography Open Database and relaxing it with the learned potential PET-OMat"}, "ground_state": {"method": "r²SCAN", "program": "our DFT code", "energy_above_hull_meV_per_atom": 35, "magnetic_order": "none"}, "notes_on_the_results": {"notes": ["The highest energy at which K 3p holds most of the states is −11.25 eV, and the next band begins 1.35 eV above that.", "The rest of the states lies in shells that aren't named, such as most elements' outer s, or in no orbital, as between the atoms. At the conduction-band bottom it is so large that the named shells are a poor description. Most metals' empty p shells aren't projected on, so their neighbours' counts and shares take in part of that weight."]}, "run_times": {"this_property": ["Our DFT code, r²SCAN single point with density of states (14 atoms, 75 k-points, 847-point k-mesh for the density of states): 15 s on 16 vCPUs (Intel Xeon)."]}}